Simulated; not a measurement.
{"reaction": "[Ag(H₂O)₄]⁺ + C₂H₃O₂⁻ ⇌ [Ag(C₂H₃O₂)(H₂O)₂] + 2 H₂O", "what": "Binding of C₂H₃O₂⁻, to give Ag(I) with 1 × acetate, at a net charge of 0", "ligand": {"name": "acetate", "as_a_neutral_molecule": "C₂H₄O₂", "SMILES_without_its_movable_protons,_and_with_its_donors_numbered": "[O-:1]C(C)=[O:2]"}, "about": "An equilibrium in water at 25 °C and infinite dilution, of the sort that decides what wet etches, cleans and polishes dissolve and keep in solution. A complex here has one central atom, and is given in its lowest form found, with whatever number of bound waters that has. Ions and ligands are crossed to fill series, so many of these species would really precipitate, polymerise or react further, or form too slowly to be seen, and none of that is considered.", "series": ["Binding of C₂H₃O₂⁻, to give M(I) with 1 × acetate, at a net charge of 0", "Binding of L, with a charge of −1, to give Ag(I) with 1 × L, at a net charge of 0", "Binding of C₂H₃O₂⁻, to give Ag(I) with n × acetate, at a net charge of +1 − n"], "method": {"solvent": "There are two models of the water, both inside a continuum. The fuller one gives each solute 12 explicit outer waters, beyond any that are bound to its centre. The other has no outer waters. The continuum has no hydrogen bonds, and hydrates small or highly charged ions too weakly, so without outer waters a reaction that neutralises charge is often too favourable by many powers of ten.", "structures": "The learned potential OrbMol-v2, with a cheap continuum and corrections from DFT, searched the number of bound waters, the donors, the protons' places, the shape and the conformation. The lowest forms were then relaxed in B3LYP-D4 by PySCF, in C-PCM water with SMD's radii, with def2-SVP on H to F, def2-TZVP on heavier atoms (less the main groups' f functions), and diffuse functions on N, chalcogens and halogens. They were ranked by their free energy in ωB97M-V, the main method, less 8 kJ/mol for each bound water, which is our estimate of its gain from outer waters. The lowest was given outer waters, as were any close second and any likely form with one or two more bound waters, which may last only among outer ones. The lowest of those was then taken, by that method and the potential's vibrations, or by DFT's own where those were in doubt. It's used in every method. The model with no outer waters uses the form from which that cluster was begun, which needn't be its own lowest. Except under its clusters, a species is described below as it is with no outer waters.", "outer_waters": "The learned potential searched about 250 arrangements of the outer waters on that form, and B3LYP-D4 relaxed the whole of the likeliest cluster in which the solute keeps its protons and ligands. Its vibrations are from one-sided differences of DFT's forces, less the potential's estimate of their anharmonic error. A solute X has the chemical potential of X(H₂O)₁₂, less that of (H₂O)₁₂ at a twelfth of the liquid's concentration. One minimum so stands for the liquid's many arrangements. Bound waters may come off as it relaxes, which leaves more than 12 outer ones, and those further ones are subtracted at water's own chemical potential. The solute's conformation isn't searched again among the waters, so it may keep an inner hydrogen bond that they would really open. A free ligand, or an ion with only water's ligands, usually has the mean of two or three independent searches. Any CCSD(T) value with outer waters is ωB97M-V's, plus what CCSD(T) changes in the reaction without them, in which each proton is for this counted as H₃O⁺ less H₂O. There is none if a species has another form among the waters.", "free_energies": "All methods share the terms for nuclear motion: a rigid rotor with B3LYP-D4's unscaled harmonic vibrations, from differences of its forces, with Grimme's free-rotor entropy for modes under about 100 cm⁻¹. Small imaginary wavenumbers, which waters' nearly free turns often give, count as real. The terms include the spin's multiplicity and the symmetry number, which for a complex and its clusters is that of its donors on the nearest ideal polyhedron, halved if it's chiral and its ligand isn't. A linear complex has the whole molecule's, if that is larger. Other forms, conformers and orbital degeneracy aren't counted. Solutes are at 1 mol/L, and water is the pure liquid.", "energies": "Final energies are single points by PySCF, in the def2-TZVPD basis with density fitting, in SMD's continuum of water at 25 °C, with SMD18's radii for Br and I and at least 2 Å for each metal. Elements past Kr have def2's scalar-relativistic core potentials, and there is no other relativity, no spin–orbit coupling and no counterpoise correction. The second continuum is C-PCM, with 1.2 times the van der Waals radii (1.32 Å for H, and at least 2.4 Å for metals) and no surface tensions. The values in a vacuum are on the same structures. There most ions with two or more negative charges don't bind their last electrons, which only the basis holds in. CCSD(T) is a composite estimate of its basis limit in a vacuum, with ωB97M-V's solvation energy added: Hartree–Fock in quadruple zeta, MP2's correlation extrapolated from triple and quadruple zeta (both by PySCF), and Psi4's DLPNO-CCSD(T) less its local MP2 in triple zeta, with its normal cut-offs, but for a tight one on pairs and looser ones on triples. The bases are jun-cc-pV(n+d)Z for H, B to F and Al to Cl, cc-pwCVnZ for the d block, and aug-cc-pwCVnZ less its highest diffuse shell for the heavier p block, with core potentials from Cu on. The d block's outer cores and the heavier p block's d shells are correlated, and other cores are frozen. On 14 small reactions of ours, the local approximation was 0.014 eV (0.6% of their mean size) from canonical CCSD(T) on average, and at most 0.04 eV (3%), and bound every complex a little too weakly.", "water": "With outer waters, a water molecule's chemical potential is the step from (H₂O)₁₂ to (H₂O)₁₃, by the means of about 16 searches of each. Without them, it's that of one molecule in the continuum, at 55.34 mol/L.", "properties": "Charges, spins and Wiberg's bond orders are of ωB97M-V's orbitals in SMD, in intrinsic atomic orbitals that are built on the free atoms' Hartree–Fock orbitals. The frontier levels are that calculation's too, where the lowest empty one is often a diffuse state, and the dipole is about the centre of mass.", "tests": "Of 464 species that were searched again with twice the starts, 13 came out over 14 kJ/mol lower with outer waters, which is 2.5 powers of ten in a constant, and 13 as much higher. The largest fall was 25 kJ/mol. Of 925 searches of outer waters on ions that had several, 1 ended over 25 kJ/mol above their middle one, or the lower of two. Such a stray is left out, but wouldn't be noticed in a complex with a ligand, which nearly always has only one. In 189 reactions with no outer waters, ωB97M-V/def2-QZVPPD was 2.9 kJ/mol from the main method on average (4.2% of their free energies' mean size). In 189 reactions with no outer waters, ωB97M-V by Psi4 was 0.9 kJ/mol from the main method on average (1.3% of their free energies' mean size).", "runs": "The runs below include those on rival forms, whose warnings needn't apply to the forms that are used."}, "doubts": ["Some of these results are doubtful; see the notes after them."], "results": [{"model": "with 12 outer waters", "equation": "[Ag(H₂O)₄]⁺ + C₂H₃O₂⁻ ⇌ [Ag(C₂H₃O₂)(H₂O)₂] + 2 H₂O", "known_error": "Against 553 binding constants that were measured, or follow from measured constants, ωB97M-V's values with 12 outer waters were 2.5 powers of ten off on average (50% of their mean size), with a mean error of +1.8. The other methods' average misses were: PBE0-D3(BJ) 3.3, r²SCAN-D4 2.9, CCSD(T) 2.5 (on 131). Between like-charged cases that differ only in the ion or the ligand, the 2741 changes were off by 67% of their measured mean size, and 92% of the 1754 of a power of ten or more had the right sign. Within one oxidation state, the 2708 changes were off by 67% of their measured mean size, and 92% of the 1736 of a power of ten or more had the right sign. The check of ωB97M-V, whose marks were 2 powers of ten, 50% and 85%, was missed. For the 270 with a ligand that we class, like this one, as binding by one donor, the mean error was +0.3, with a standard deviation of 1.9. For the 47 with this case's charges, the mean error was +0.0, with a standard deviation of 2.1. For the 23 with this ion, the mean error was +0.3, with a standard deviation of 2.7. For the 17 with this ligand, the mean error was +0.6, with a standard deviation of 1.3.", "scatter": "Independent searches of one solute's outer waters scatter by about 6 kJ/mol, which here is a standard deviation of about 1.4 in the value.", "log₁₀ K of binding": {"ωB97M-V": 0.0, "PBE0-D3(BJ)": 1.3, "r²SCAN-D4": 0.2}, "agreement": "The 3 methods agree in sign, and span 1.3. They share the structures and the model of the water, whose errors aren't in that spread."}, {"model": "with no outer waters", "equation": "[Ag(H₂O)₅]⁺ + C₂H₃O₂⁻ ⇌ [Ag(C₂H₃O₂)(H₂O)₂] + 3 H₂O", "known_error": "Against 553 binding constants that were measured, or follow from measured constants, ωB97M-V's values with no outer waters were 9.3 powers of ten off on average (185% of their mean size), with a mean error of +9.3. The other methods' average misses were: PBE0-D3(BJ) 10.0, r²SCAN-D4 10.1, LC-ωPBE-D3(BJ) 10.4, CCSD(T) 9.1 (on 188). Between like-charged cases that differ only in the ion or the ligand, the 2741 changes were off by 121% of their measured mean size, and 93% of the 1754 of a power of ten or more had the right sign. Within one oxidation state, the 2708 changes were off by 120% of their measured mean size, and 93% of the 1736 of a power of ten or more had the right sign. The check of ωB97M-V, whose marks were 2 powers of ten, 50% and 85%, was missed. For the 270 with a ligand that we class, like this one, as binding by one donor, the mean error was +6.9, with a standard deviation of 5.1. For the 47 with this case's charges, the mean error was +7.4, with a standard deviation of 4.2. For the 23 with this ion, the mean error was +4.9, with a standard deviation of 3.1. For the 17 with this ligand, the mean error was +5.8, with a standard deviation of 2.4.", "log₁₀ K of binding": {"ωB97M-V": 5.4, "PBE0-D3(BJ)": 6.1, "r²SCAN-D4": 6.2, "LC-ωPBE-D3(BJ)": 6.4, "CCSD(T)": 7.5}, "agreement": "The 5 methods agree in sign, and span 2.1, or 39% of ωB97M-V's value. They share the structures and the model of the water, whose errors aren't in that spread.", "in_another_continuum": {"ωB97M-V in C-PCM": 6.2}}], "free_energy's_parts_kJ_per_mol": {"ωB97M-V energy in a vacuum": -380.0, "ωB97M-V SMD solvation": 371.3, "B3LYP-D4 nuclear motion, with spin and symmetry": -22.3, "total with no outer waters": -30.9, "ωB97M-V change to the model with outer waters": 31.2, "total with 12 outer waters": 0.2}, "second_search": {"about": "The species were searched again, with twice the starts and other random numbers, and their outer waters once more. The record's other values are the first search's.", "equation": "[Ag(H₂O)₄]⁺ + C₂H₃O₂⁻ ⇌ [Ag(C₂H₃O₂)(H₂O)₂] + 2 H₂O", "ωB97M-V's log₁₀ K of binding": {"with 12 outer waters": -1.1, "with no outer waters": 5.9}, "ωB97M-V_free_energy_above_the_first_search's_form_with_no_outer_waters_kJ_per_mol": {"[Ag(H₂O)₅]⁺": -2.9, "C₂H₃O₂⁻": -1.0, "[Ag(C₂H₃O₂)(H₂O)₂]": -6.4}}, "species": [{"species": "[Ag(H₂O)₅]⁺", "spin": "singlet", "coordination_number": 5, "shape": "trigonal bipyramidal", "bonds_to_the_centre": [{"donor": "H₂O", "B3LYP-D4_lengths_Å": [2.478, 2.481, 2.489, 2.504, 2.505], "ωB97M-V_bond_orders": [0.09, 0.09, 0.09, 0.09, 0.09]}], "ωB97M-V_charges_e": {"Ag": 0.76, "H₂O, on average": 0.05}, "most_positive_proton": {"on": "O", "ωB97M-V_charge_e": 0.422, "B3LYP-D4_bond_length_Å": 0.97}, "ωB97M-V_levels_eV": {"highest filled": -9.679, "lowest empty": 0.232}, "ωB97M-V_dipole_D": 1.98, "ωB97M-V_SMD_solvation_energy_kJ_per_mol": -294.4, "CCSD_T1_diagnostic": 0.0101, "B3LYP-D4_zero_point_energy_kJ_per_mol": 302.8, "B3LYP-D4_symmetric_stretch_of_the_bonds_to_the_centre_cm⁻¹": 212, "symmetry_number": 6, "searched": {"relaxations by the learned potential": 264, "constitutions ranked by DFT": 9, "forms that DFT began to relax": 9}, "other_forms": [{"form": "[Ag(H₂O)₄]⁺", "spin": "singlet", "shape": "tetrahedral", "donors": {"H₂O": 4}, "free_energy_above_it_with_no_outer_waters_kJ_per_mol": {"ωB97M-V": -2.3, "PBE0-D3(BJ)": -3.1, "r²SCAN-D4": 1.9, "LC-ωPBE-D3(BJ)": -5.5}}, {"form": "[Ag(H₂O)₃]⁺", "spin": "singlet", "shape": "trigonal planar", "donors": {"H₂O": 3}, "free_energy_above_it_with_no_outer_waters_kJ_per_mol": {"ωB97M-V": -5.5, "PBE0-D3(BJ)": -7.2, "r²SCAN-D4": 1.0, "LC-ωPBE-D3(BJ)": -11.2}}, {"form": "[Ag(H₂O)₂]⁺", "spin": "singlet", "shape": "linear", "donors": {"H₂O": 2}, "free_energy_above_it_with_no_outer_waters_kJ_per_mol": {"ωB97M-V": -3.4, "PBE0-D3(BJ)": -7.4, "r²SCAN-D4": 3.2, "LC-ωPBE-D3(BJ)": -12.3}}], "forms_compared_with_outer_waters": {"about": "Each is from its own search, and as DFT left it. Their free energies are by ωB97M-V and the learned potential's vibrations, and are unsure by about 10 kJ/mol. ", "forms": [{"form": "[Ag(H₂O)₄]⁺", "spin": "singlet", "shape": "tetrahedral", "donors": {"H₂O": 4}, "free_energy_kJ_per_mol": 0}, {"form": "[Ag(H₂O)₃]⁺", "spin": "singlet", "shape": "T-shaped", "donors": {"H₂O": 3}, "free_energy_kJ_per_mol": 24}]}, "its_clusters_with_outer_waters": [{"its_form_in_this_cluster": {"form": "[Ag(H₂O)₄]⁺", "spin": "singlet", "shape": "tetrahedral", "donors": {"H₂O": 4}}, "hydrogen_bonds_given_to_the_outer_waters": 8, "hydrogen_bonds_taken_from_them": 4, "ωB97M-V_charge_on_them_e": 0.33, "B3LYP-D4_bonds_to_the_centre_Å": {"H₂O": [2.318, 2.388, 2.488, 2.581]}, "ωB97M-V_chemical_potential_less_that_with_no_outer_waters_kJ_per_mol": -4.4}, {"hydrogen_bonds_given_to_the_outer_waters": 10, "hydrogen_bonds_taken_from_them": 5, "ωB97M-V_charge_on_them_e": 0.33, "B3LYP-D4_bonds_to_the_centre_Å": {"H₂O": [2.447, 2.479, 2.513, 2.534, 2.548]}, "ωB97M-V_chemical_potential_less_that_with_no_outer_waters_kJ_per_mol": -2.5}]}, {"species": "C₂H₃O₂⁻", "spin": "singlet", "ωB97M-V_most_negative_donor's_charge_e": -0.8, "ωB97M-V_levels_eV": {"highest filled": -9.431, "lowest empty": 1.207}, "ωB97M-V_dipole_D": 5.56, "ωB97M-V_SMD_solvation_energy_kJ_per_mol": -301.2, "CCSD_T1_diagnostic": 0.0168, "B3LYP-D4_zero_point_energy_kJ_per_mol": 126.5, "symmetry_number": 1, "searched": {"relaxations by the learned potential": 132, "constitutions ranked by DFT": 1, "forms that DFT began to relax": 1}, "its_clusters_with_outer_waters": [{"hydrogen_bonds_given_to_the_outer_waters": 0, "hydrogen_bonds_taken_from_them": 5, "ωB97M-V_charge_on_them_e": -0.38, "ωB97M-V_chemical_potential_less_that_with_no_outer_waters_kJ_per_mol": -10.3}, {"hydrogen_bonds_given_to_the_outer_waters": 0, "hydrogen_bonds_taken_from_them": 6, "ωB97M-V_charge_on_them_e": -0.39, "ωB97M-V_chemical_potential_less_that_with_no_outer_waters_kJ_per_mol": -15.6}, {"hydrogen_bonds_given_to_the_outer_waters": 0, "hydrogen_bonds_taken_from_them": 5, "ωB97M-V_charge_on_them_e": -0.39, "ωB97M-V_chemical_potential_less_that_with_no_outer_waters_kJ_per_mol": -14.6}]}, {"species": "[Ag(C₂H₃O₂)(H₂O)₂]", "spin": "singlet", "coordination_number": 3, "shape": "distorted T-shaped", "opposite_each_other": ["H₂O and carboxyl O of C₂H₃O₂"], "bonds_to_the_centre": [{"donor": "carboxyl O of C₂H₃O₂", "B3LYP-D4_lengths_Å": [2.184], "ωB97M-V_bond_orders": [0.22]}, {"donor": "H₂O", "B3LYP-D4_lengths_Å": [2.263, 2.598], "ωB97M-V_bond_orders": [0.15, 0.06]}], "ωB97M-V_charges_e": {"Ag": 0.72, "C₂H₃O₂": -0.84, "H₂O, on average": 0.06}, "most_positive_proton": {"on": "O", "ωB97M-V_charge_e": 0.433, "B3LYP-D4_bond_length_Å": 0.971}, "ωB97M-V_levels_eV": {"highest filled": -9.409, "lowest empty": 0.441}, "ωB97M-V_dipole_D": 10.89, "ωB97M-V_SMD_solvation_energy_kJ_per_mol": -131.9, "CCSD_T1_diagnostic": 0.0148, "B3LYP-D4_zero_point_energy_kJ_per_mol": 252.9, "symmetry_number": 1, "searched": {"relaxations by the learned potential": 528, "constitutions ranked by DFT": 33, "forms that DFT began to relax": 13}, "other_forms": [{"form": "[Ag(C₂H₃O₂)(H₂O)]", "spin": "singlet", "shape": "linear", "donors": {"carboxyl O of C₂H₃O₂": 1, "H₂O": 1}, "free_energy_above_it_with_no_outer_waters_kJ_per_mol": {"ωB97M-V": -7.0, "PBE0-D3(BJ)": -9.7, "r²SCAN-D4": -6.5, "LC-ωPBE-D3(BJ)": -10.4}}], "B3LYP-D4_harmonic_wavenumbers_cm⁻¹": "72i 53i 24 26 49 51 58 76 99 138 218 271 294 305 417 488 524 615 668 939 1019 1045 1338 1408 1413 1432 1572 1576 1577 3042 3124 3158 3752 3764 3826 3843", "B3LYP-D4_atoms_Å": "Ag 0.000 0.000 0.000; O -0.114 2.870 0.758; C -1.143 2.691 0.069; C -2.100 3.837 -0.202; O -1.469 1.556 -0.436; H -3.048 3.643 0.325; H -1.688 4.794 0.141; H -2.329 3.891 -1.277; O 2.228 0.608 -1.190; O 0.980 -1.949 0.599; H 0.407 -2.494 1.162; H 2.718 -0.206 -1.386; H 1.781 -1.798 1.129; H 2.768 1.059 -0.523", "forms_compared_with_outer_waters": {"about": "Each is from its own search, and as DFT left it. Their free energies are by ωB97M-V and the learned potential's vibrations, and are unsure by about 10 kJ/mol. ", "forms": [{"form": "[Ag(C₂H₃O₂)(H₂O)₂]", "spin": "singlet", "shape": "T-shaped", "donors": {"carboxyl O of C₂H₃O₂": 1, "H₂O": 2}, "free_energy_kJ_per_mol": 0}, {"form": "[Ag(C₂H₃O₂)(H₂O)]", "spin": "singlet", "shape": "linear", "donors": {"carboxyl O of C₂H₃O₂": 1, "H₂O": 1}, "free_energy_kJ_per_mol": 3}]}, "its_clusters_with_outer_waters": [{"hydrogen_bonds_given_to_the_outer_waters": 4, "hydrogen_bonds_taken_from_them": 5, "ωB97M-V_charge_on_them_e": -0.01, "B3LYP-D4_bonds_to_the_centre_Å": {"carboxyl O of C₂H₃O₂": [2.22], "H₂O": [2.276, 2.444]}, "ωB97M-V_chemical_potential_less_that_with_no_outer_waters_kJ_per_mol": -12.9}], "the_first_cluster's_B3LYP-D4_atoms_Å": "Ag 0.000 0.000 0.000; O -1.077 2.268 -1.864; C -2.051 1.911 -1.159; C -3.380 2.620 -1.270; O -1.991 0.916 -0.351; H -3.880 2.665 -0.293; H -3.262 3.627 -1.690; H -4.021 2.031 -1.947; O 2.272 0.123 0.026; O -0.267 -2.364 0.559; H -1.220 -2.502 0.792; H 2.488 -0.318 -0.831; H 0.285 -2.780 1.263; H 2.629 -0.466 0.740; O 3.191 -1.416 2.060; H 2.625 -2.220 2.169; H 4.088 -1.753 1.918; O -1.284 -1.851 -3.479; H -0.780 -0.995 -3.557; H -1.526 -2.105 -4.382; O 0.221 0.395 -3.490; H 1.032 0.014 -3.089; H -0.143 1.032 -2.835; O 1.255 -5.702 -1.600; H 0.442 -6.228 -1.640; H 0.967 -4.768 -1.771; O 1.490 -3.548 2.281; H 1.796 -4.374 1.818; H 1.221 -3.822 3.171; O 2.369 -1.077 -2.404; H 3.136 -1.360 -2.923; H 1.819 -1.889 -2.246; O -1.369 3.986 -3.982; H -0.672 3.709 -4.594; H -1.276 3.379 -3.208; O -3.346 0.113 1.873; H -4.280 0.371 1.860; H -2.959 0.506 1.054; O -3.237 -1.361 -1.570; H -2.881 -0.543 -1.171; H -2.586 -1.583 -2.275; O 0.607 -3.085 -1.900; H 0.263 -2.849 -1.000; H -0.097 -2.785 -2.522; O -2.956 -2.505 0.938; H -3.138 -1.652 1.397; H -3.109 -2.271 -0.008; O 2.361 -5.699 0.903; H 1.939 -5.734 0.006; H 2.145 -6.549 1.317"}], "notes_on_the_results": {"doubts": ["[Ag(H₂O)₅]⁺: It has an imaginary wavenumber of 127i cm⁻¹, which was counted as real, so it may not be a minimum."]}, "run_times": ["a search by a learned potential (OrbMol-v2, with a cheap continuum), with single points by B3LYP-D4 in C-PCM water in PySCF, 4 runs (3 to 14 atoms): 18 to 102 s each on 8 vCPUs (AMD EPYC, Intel Xeon).", "relaxation of the likeliest forms by B3LYP-D4 in C-PCM water, in PySCF, 5 runs (3 to 13 atoms): 17 to 245 s each on 4 vCPUs (AMD EPYC, Intel Xeon).", "a search by a learned potential (OrbMol-v2, with a cheap continuum), with single points and forces by B3LYP-D4 in C-PCM water in PySCF, 3 runs (14 to 17 atoms): 85 to 279 s each on 8 vCPUs (AMD EPYC, Intel Xeon).", "relaxation of the likeliest forms by B3LYP-D4 in C-PCM water, in PySCF, 9 runs (7 to 17 atoms): 47 to 926 s each on 8 vCPUs (AMD EPYC, Intel Xeon).", "vibrations by B3LYP-D4 in C-PCM water, in PySCF, 11 runs (3 to 13 atoms): 5 to 359 s each on 4 vCPUs (AMD EPYC, Intel Xeon).", "def2-TZVPD single points in PySCF, in four functionals in SMD water, and in ωB97M-V also in C-PCM and a vacuum, 20 runs (3 to 16 atoms): 11 to 316 s each on 4 vCPUs (AMD EPYC, Intel Xeon).", "vibrations by B3LYP-D4 in C-PCM water, in PySCF, 4 runs (14 to 16 atoms): 132 to 143 s each on 16 vCPUs (AMD EPYC).", "a search of outer waters by a learned potential (OrbMol-v2, with a cheap continuum), 15 runs (43 to 53 atoms): 577 to 1,532 s each on 32 vCPUs (AMD EPYC, Intel Xeon).", "relaxation with outer waters by B3LYP-D4 in C-PCM water, in PySCF, 15 runs (43 to 53 atoms): 378 to 1,000 s each on 16 vCPUs (AMD EPYC).", "def2-TZVPD single points in PySCF, in three functionals in SMD water, 11 runs (46 to 53 atoms): 553 to 1,227 s each on 16 vCPUs (AMD EPYC).", "vibrations with outer waters by B3LYP-D4 in C-PCM water, in PySCF, 14 runs (43 to 52 atoms): 1,016 to 1,902 s each on 32 vCPUs (AMD EPYC, Intel Xeon).", "def2-TZVPD single points in PySCF, in three functionals in SMD water, 4 runs (43 atoms): 897 to 1,159 s each on 8 vCPUs (AMD EPYC).", "a search for forms with more bound waters by a learned potential (OrbMol-v2, with a cheap continuum), with single points by B3LYP-D4 in C-PCM water in PySCF, 2 runs (17 atoms): 31 to 62 s each on 8 vCPUs (AMD EPYC).", "a search by a learned potential (OrbMol-v2, with a cheap continuum), with single points by B3LYP-D4 in C-PCM water in PySCF, 3 runs (7 to 16 atoms): 31 to 162 s each on 16 vCPUs (AMD EPYC, Intel Xeon).", "a search by a learned potential (OrbMol-v2, with a cheap continuum), with single points and forces by B3LYP-D4 in C-PCM water in PySCF, 3 runs (13 to 17 atoms): 124 to 276 s each on 16 vCPUs (AMD EPYC)."]}